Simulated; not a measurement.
{"formula": "K2CeNpN4", "space_group": "P2/m", "property": "refractive index and optical absorption", "method": {"name": "r²SCAN by independent particles, moved to HSE06's gap, without excitons, local fields, phonons or spin–orbit coupling", "program": "dft", "known_error": "We have no test on magnets, and in our tests on 54 other crystals with direct gaps over 1.2 eV, it missed the refractive index measured below the gap by 3% on average."}, "notes": ["In a magnet one shift for all transitions is crude, and those within an ion's own shell, which colour many such crystals, are missing. With Np, spin–orbit coupling could lower the edge by anything from almost nothing to about 1.2 eV, and no value from this spectrum is corrected for that. If p, d or f levels of Np form a band edge, spin–orbit coupling mixes them, which can brighten a weak or forbidden transition, though not one that parity forbids, and can shrink the spread between polarisations. r²SCAN misplaces the f levels of Ce and Np, so the transitions from or to them are unreliable.", "Spin–orbit coupling, which is left out, splits a partly filled f shell, and may change the gap and this spectrum markedly.", "The onsets share the error of HSE06's gap. We have no test on such magnets, and in our tests on four magnetic dioxides of actinides HSE06 missed the measured gap by 0.3 eV on average.", "The remaining notes are on the crystal's structure and ground state.", "A partly filled 5f shell has several states in r²SCAN, and a calculation can end in one that is up to 0.1 eV per atom above the lowest, with another gap and another ranking of the magnetic orders.", "The ground state's moments on neptunium are the spins alone, without the orbital moments that spin–orbit coupling brings. The real moments on neptunium, and their order, may be quite different, or they may vanish.", "r²SCAN puts the filled 5f levels of neptunium too high and the empty ones too low, so the real gap may be much wider than r²SCAN's.", "With spin–orbit coupling a gap in r²SCAN is usually too narrow, so it needn't be nearer the real one than the gap without.", "r²SCAN can choose the wrong magnetic order, or give one to a crystal that really has none."], "values": {"refractive_index_at_long_wavelengths": 2.51, "electronic_permittivity": 6.32, "refractive_index_at_589_nm": 2.74, "refractive_index_at_589_nm_by_polarisation": {"nearly perpendicular to the ab plane": 2.25, "along b": 2.88, "at 5° from a": 3.03}, "birefringence_at_long_wavelengths": 0.611, "birefringence_at_589_nm": 0.784, "abbe_number": null, "onset_of_direct_absorption_at_1_per_μm_eV": 2.48, "onset_above_band_gap_eV": 0.25, "onset_of_direct_absorption_at_10_per_μm_eV": 3.08, "direct_absorption_at_589_nm_per_μm": 0, "efficiency_of_an_ideal_solar_cell_0.5_μm_thick_by_direct_absorption_percent": 11.0}, "structure": {"cell": {"a": 6.075, "b": 3.593, "c": 6.635, "beta": 107.26}, "sites": [["K", "1a", 0, 0, 0], ["K", "1e", 0.5, 0.5, 0], ["Ce", "1f", 0, 0.5, 0.5], ["Np", "1g", 0.5, 0, 0.5], ["N", "2m", 0.2562, 0, 0.6605], ["N", "2n", 0.2907, 0.5, 0.3359]], "relaxed_in": "r²SCAN", "starting_structure": "a calculated one from the Alexandria database"}, "ground_state": {"method": "r²SCAN", "program": "dft", "energy_above_hull_meV_per_atom": 0, "magnetic_order": "antiferromagnetic"}, "notes_on_the_results": {"notes": ["Every transition is moved up by 1.10 eV, which makes the least direct gap 2.23 eV, as in HSE06. That is also its band gap.", "The transition across r²SCAN's least direct gap is forbidden or nearly so: its Kane energy 2|p|²/m is under 0.01 eV. The first transition at that point whose mean Kane energy is 1 eV or more lies 2.49 eV higher.", "Some polarisation reaches 1 per μm at 2.46 eV, and at 2.72 eV all of them do, a spread of 0.26 eV. The first polarisation lies perpendicular to the bc plane and the last nearly perpendicular to the ab plane, 66° apart.", "Up to 9 eV, the mean ε₂, smoothed by 0.1 eV, has peaks of 7.5 at 4.0 eV and 5.1 at 7.2 eV.", "The mean index rises by 0.2239 from 656 to 486 nm, for an Abbe number of 7.8, which doesn't count, since the crystal absorbs at or near those wavelengths.", "Sunlight (AM1.5G) offers 10.0 mA/cm² above the band gap of 2.23 eV, of which a film 500 nm thick on a mirror, with no reflection at its front, absorbs 6.2. With only the radiative loss of a perfect absorber with that gap, a film's efficiency would be 11.0%."]}, "run_times": {"this_property": ["HSE06 single point with band energies, 2 runs (16 atoms, 30 k-points, bands at 4 k-points, spin-polarised): 3.7 to 6.1 min each on 16 vCPUs.", "PBEsol+U single point, 2 runs (16 atoms, 8 k-points, spin-polarised): 9 to 15 s each on 4 vCPUs (AMD EPYC).", "PBEsol+U search for the lowest filling of the orbitals (16 atoms, 8 k-points, spin-polarised, light settings): 18 s on 4 vCPUs (AMD EPYC).", "r²SCAN single point with independent-particle optics, 2 runs (16 atoms, 147 k-points, spin-polarised): 34 s (1 k-point for the optics, 70 empty bands) and 9.3 min (104 empty bands, k·p interpolation between the k-points) on 16 vCPUs (Intel Xeon).", "Together these used 5.3 vCPU-hours."]}}